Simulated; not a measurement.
{"formula": "PdPtCu2", "space_group": "Cmmm", "property": "plasma frequency and Fermi velocity", "method": {"name": "r²SCAN", "program": "The DFT code and BoltzTraP2 26.3.1", "known_error": "In our tests on 28 metals, its plasma frequencies missed the measured ones by 13% in the median and were mostly too high, most of all in the magnets Fe and FeSn, at 1.7 and 2.6 times the measured."}, "notes": ["BoltzTraP2 interpolated the bands from 1539 irreducible k-points. The sums over the Fermi surface are at 300 K, without spin–orbit coupling. The plasma frequency is Drude's, unscreened. All electrons are taken to have one mean free path λ, which isn't calculated. Correlations that make electrons heavier are left out."], "values": {"plasma_frequency_eV": 6.24, "rms_fermi_velocity_1e5_m_per_s": 5.84, "resistivity_times_mean_free_path_1e-16_ohm_m2": 8.54, "lowest_plasma_frequency_eV": 5.71, "highest_plasma_frequency_eV": 6.98, "resistivity_times_mean_free_path_along_best_axis_1e-16_ohm_m2": 6.31, "resistivity_times_mean_free_path_along_worst_axis_1e-16_ohm_m2": 10.8}, "structure": {"cell": {"a": 5.541, "b": 7.003, "c": 2.753}, "sites": [["Pd", "2a", 0, 0, 0], ["Pt", "2b", 0.5, 0, 0], ["Cu", "4f", 0.25, 0.25, 0.5]], "relaxed_in": "r²SCAN", "starting_structure": "a calculated one from the Alexandria database"}, "ground_state": {"method": "r²SCAN", "program": "dft", "energy_above_hull_meV_per_atom": 10, "magnetic_order": "none"}, "notes_on_the_results": {"notes": ["The plasma frequency is 6.98 eV along c, 5.94 along b and 5.71 along a, with a root mean square of 6.24. On their own k-mesh, these sums have 0.58 states per eV and atom at the Fermi level.", "The resistivity times λ is 6.31 × 10⁻¹⁶ Ω m² along c, 9.96 along a and 10.8 along b, with a harmonic mean of 8.54."]}, "run_times": {"this_property": ["r²SCAN single point with band energies, 4 runs (4 atoms, 784 k-points): from 10 s (bands at 250 k-points) to 18 s (bands at 320 k-points) on 4 vCPUs (AMD EPYC), summing to 56 s.", "r²SCAN single point with band energies (4 atoms, 784 k-points, bands at 1,539 k-points): 15 s on 16 vCPUs (AMD EPYC).", "BoltzTraP2, band interpolation and Boltzmann transport, 3 runs (4 atoms, 10 bands): from 16 s (250 irreducible k-points) to 29 s (1,539 irreducible k-points) on 4 vCPUs (Intel Xeon), summing to 65 s.", "Together these used 12 vCPU-minutes."]}}